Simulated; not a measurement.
{"series": "Cr through monolayer 1H-MoS₂ with two S vacancies, one in each face and as close as they can be, under biaxial tension", "what_changes": "the strain", "about": "These values are gathered from the members' own records, and the series may have further members that aren't given here. A pair of members is compared in the methods that have both. The methods disagree on it if two put it in opposite orders, each by more than any stated margin, and it's otherwise too close to tell if one is within that margin. Signs are counted likewise. A percentage is null where the mean size is within the margin. Agreement between methods doesn't show that they're right.", "quantities": [{"quantity": "the barrier for one neutral atom to pass through, from where it lands on the upper face (0 where it falls into the opening; a low one can hide a deep trap, as it leaves out the energy to get away), in eV", "methods_and_checks": ["Plane-wave PAW DFT in our DFT code, on a neutral, free-standing sheet. r²SCAN+rVV10 (in TaS₂ and NbS₂, rev-vdW-DF2) relaxed the minima and paths, which the learned potential PET-MAD-S 1.6 proposed, and the other functionals are single points at its structures. The barriers are unchecked, as we found no measured one for a metal's passage through a known opening. Against related measurements, mostly on supported sheets or bulk crystals, r²SCAN+rVV10 missed two of our marks. Taking a top under the free atom's energy plus 0.3 eV as passable, it gave 4 of 5 reported outcomes (3 of them inferred with DFT's help), but not the only one that was blocked, Au at bilayer silica. For K on graphene it gave a binding 46% (0.46 eV) stronger, and a height just over 7% lower, than those on graphite, against marks of 25% and 7%. It met our marks on 6 bond lengths in graphene's holes (1.2% off on average; 4 are EXAFS fits of N-doped carbon powders) and on adatoms' sites and magnetism (5 of 6 right, but not Co's site). The search can miss a lower path or minimum. A second one, with other random starts and twice the effort, moved 5 of 58 random cases' barriers by over 0.1 eV: one down by 0.4 eV (53%), and four up by 8 to 14%. Another learned potential led DFT to a barrier over 0.1 eV lower in 2 of 27 (by 4 to 5%), and to such a deeper minimum in 1 of 28 (by 7% of its binding). Cells about twice as large moved 10 barriers by 0.05 eV on average (1.5% of their mean, but 45% of the smallest), and their binding energies by up to 7%, though the cases that depend most on the k-mesh weren't among them. In 4 cases VASP, on the same structures, differed by up to 0.02 eV in the barrier (at most 8%) and up to 0.13 eV in the binding energy (29% of that one)."], "members": [{"member": "0%", "note": "In r²SCAN+rVV10 the cell's moment is 4 μB at the upper landing and 0 at the top, so the barrier assumes that the spin changes freely on the way. The top is a crossing of two electronic states, and not a smooth saddle. Other functionals would put that crossing elsewhere, so their single points there are probably too low.", "r²SCAN+rVV10": 3.16, "HSE06+rVV10": 3.73, "rev-vdW-DF2": 2.28, "RPBE": 2.8}, {"member": "2%", "note": "In r²SCAN+rVV10 the cell's moment is 4 μB at the upper landing and 0 at the top, so the barrier assumes that the spin changes freely on the way. The top is a crossing of two electronic states, and not a smooth saddle. Other functionals would put that crossing elsewhere, so their single points there are probably too low.", "r²SCAN+rVV10": 2.3, "HSE06+rVV10": 2.74, "rev-vdW-DF2": 1.48, "RPBE": 1.99}, {"member": "4%", "note": "In r²SCAN+rVV10 the cell's moment is 4 μB at the upper landing and 2 at the top, so the barrier assumes that the spin changes freely on the way.", "r²SCAN+rVV10": 1.82, "HSE06+rVV10": 1.85, "rev-vdW-DF2": 1.45, "RPBE": 1.89}, {"member": "6%", "note": "In r²SCAN+rVV10 the cell's moment is 2 μB at the upper landing and 0 at the top, so the barrier assumes that the spin changes freely on the way. In r²SCAN+rVV10 the opening holds the atom 1.4 eV more tightly than the perfect sheet does, so getting away costs more than passing.", "r²SCAN+rVV10": 0.95, "HSE06+rVV10": 0.64, "rev-vdW-DF2": 1.19, "RPBE": 1.48}], "agreement": {"margin": 0.1, "all methods": {"on_each_member's_sign": {"agree": 4, "disagree": 0}, "on_each_pair's_order": {"agree": 5, "disagree": 0, "too_close_to_tell": 1}}, "HSE06+rVV10 against r²SCAN+rVV10": {"on_each_member's_sign": {"agree": 4, "disagree": 0}, "on_each_pair's_order": {"agree": 6, "disagree": 0}, "mean_difference": 0.183, "mean_absolute_difference_as_percent_of_the_mean_size": 16.4, "mean_absolute_difference_in_changes_between_members_as_percent_of_their_mean_size": 42.9}, "rev-vdW-DF2 against r²SCAN+rVV10": {"on_each_member's_sign": {"agree": 4, "disagree": 0}, "on_each_pair's_order": {"agree": 5, "disagree": 0, "too_close_to_tell": 1}, "mean_difference": -0.458, "mean_absolute_difference_as_percent_of_the_mean_size": 28.1, "mean_absolute_difference_in_changes_between_members_as_percent_of_their_mean_size": 53.6}, "RPBE against r²SCAN+rVV10": {"on_each_member's_sign": {"agree": 4, "disagree": 0}, "on_each_pair's_order": {"agree": 5, "disagree": 0, "too_close_to_tell": 1}, "mean_difference": -0.0175, "mean_absolute_difference_as_percent_of_the_mean_size": 15.4, "mean_absolute_difference_in_changes_between_members_as_percent_of_their_mean_size": 42.9}}}, {"quantity": "the atom's binding energy in the deepest minimum that was found at the opening with the sheet's atoms in their places, from the free atom (positive where it binds), in eV", "methods_and_checks": ["Plane-wave PAW DFT in our DFT code, on a neutral, free-standing sheet. r²SCAN+rVV10 (in TaS₂ and NbS₂, rev-vdW-DF2) relaxed the minima and paths, which the learned potential PET-MAD-S 1.6 proposed, and the other functionals are single points at its structures. The barriers are unchecked, as we found no measured one for a metal's passage through a known opening. Against related measurements, mostly on supported sheets or bulk crystals, r²SCAN+rVV10 missed two of our marks. Taking a top under the free atom's energy plus 0.3 eV as passable, it gave 4 of 5 reported outcomes (3 of them inferred with DFT's help), but not the only one that was blocked, Au at bilayer silica. For K on graphene it gave a binding 46% (0.46 eV) stronger, and a height just over 7% lower, than those on graphite, against marks of 25% and 7%. It met our marks on 6 bond lengths in graphene's holes (1.2% off on average; 4 are EXAFS fits of N-doped carbon powders) and on adatoms' sites and magnetism (5 of 6 right, but not Co's site). The search can miss a lower path or minimum. A second one, with other random starts and twice the effort, moved 5 of 58 random cases' barriers by over 0.1 eV: one down by 0.4 eV (53%), and four up by 8 to 14%. Another learned potential led DFT to a barrier over 0.1 eV lower in 2 of 27 (by 4 to 5%), and to such a deeper minimum in 1 of 28 (by 7% of its binding). Cells about twice as large moved 10 barriers by 0.05 eV on average (1.5% of their mean, but 45% of the smallest), and their binding energies by up to 7%, though the cases that depend most on the k-mesh weren't among them. In 4 cases VASP, on the same structures, differed by up to 0.02 eV in the barrier (at most 8%) and up to 0.13 eV in the binding energy (29% of that one)."], "members": [{"member": "0%", "note": "The top is a crossing of two electronic states, and not a smooth saddle. Other functionals would put that crossing elsewhere, so their single points there are probably too low.", "r²SCAN+rVV10": 2.67, "HSE06+rVV10": 2.79, "rev-vdW-DF2": 2.66, "RPBE": 2.08}, {"member": "2%", "note": "The top is a crossing of two electronic states, and not a smooth saddle. Other functionals would put that crossing elsewhere, so their single points there are probably too low.", "r²SCAN+rVV10": 2.85, "HSE06+rVV10": 2.99, "rev-vdW-DF2": 2.82, "RPBE": 2.24}, {"member": "4%", "r²SCAN+rVV10": 3.07, "HSE06+rVV10": 3.25, "rev-vdW-DF2": 3.01, "RPBE": 2.42}, {"member": "6%", "r²SCAN+rVV10": 3.57, "HSE06+rVV10": 3.85, "rev-vdW-DF2": 3.48, "RPBE": 2.79}], "agreement": {"margin": 0.1, "all methods": {"on_each_member's_sign": {"agree": 4, "disagree": 0}, "on_each_pair's_order": {"agree": 6, "disagree": 0}}, "HSE06+rVV10 against r²SCAN+rVV10": {"on_each_member's_sign": {"agree": 4, "disagree": 0}, "on_each_pair's_order": {"agree": 6, "disagree": 0}, "mean_difference": 0.18, "mean_absolute_difference_as_percent_of_the_mean_size": 5.9, "mean_absolute_difference_in_changes_between_members_as_percent_of_their_mean_size": 17.8}, "rev-vdW-DF2 against r²SCAN+rVV10": {"on_each_member's_sign": {"agree": 4, "disagree": 0}, "on_each_pair's_order": {"agree": 6, "disagree": 0}, "mean_difference": -0.0475, "mean_absolute_difference_as_percent_of_the_mean_size": 1.6, "mean_absolute_difference_in_changes_between_members_as_percent_of_their_mean_size": 9.2}, "RPBE against r²SCAN+rVV10": {"on_each_member's_sign": {"agree": 4, "disagree": 0}, "on_each_pair's_order": {"agree": 6, "disagree": 0}, "mean_difference": -0.657, "mean_absolute_difference_as_percent_of_the_mean_size": 21.6, "mean_absolute_difference_in_changes_between_members_as_percent_of_their_mean_size": 20.9}}}]}